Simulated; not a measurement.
{"formula": "Sr3Fe3TaSi2O14", "space_group": "P321", "property": "Bader charges", "method": {"name": "r²SCAN+U (U = 2.5 eV on Fe), with Bader's analysis of the density", "program": "our DFT code", "known_error": "In our tests on over 100 crystals, our DFT code's and VASP's mean charges of an element differed by 0.01 e in the median, and by about 0.3 e at most, in perchlorates, where our DFT code's match a calculation with all the electrons."}, "notes": ["Sites are numbered by element in the order of the structure's list, and are given only where an element's atoms differ by 0.05 e or more.", "A Bader charge is not an oxidation state: in a salt it's usually smaller, and in an alloy it also counts how the atoms share the space.", "Our own script averages the atoms' charges, and gives any maximum of the density on a bond between two like atoms of a non-metal or metalloid to those atoms.", "The values leave out spin–orbit coupling.", "The remaining notes are on the crystal's structure and ground state.", "In our tests on oxides, the gap in r²SCAN with a U missed measured ones by 0.5 eV on average, and was about as often too wide as too narrow.", "r²SCAN+U can choose the wrong magnetic order, or give one to a crystal that really has none."], "caution": "The crystal's structure or ground state is in some doubt; see the notes after the results.", "structure": {"cell": {"a": 8.324, "c": 5.15}, "sites": [["Sr", "3e", 0.4303, 0, 0], ["Fe", "3f", 0.7515, 0, 0.5], ["Ta", "1a", 0, 0, 0], ["Si", "2d", "1/3", "2/3", 0.4608], ["O", "2d", "1/3", "2/3", 0.7716], ["O", "6g", 0.0859, 0.2193, 0.7706], ["O", "6g", 0.1671, 0.6923, 0.3292]], "relaxed_in": "r²SCAN+U (U = 2.5 eV on Fe)", "starting_structure": "a calculated one from the Materials Cloud three-dimensional crystals database, as copied in the data set Massive Atomic Diversity"}, "values": {"mean_charges_e": {"Sr": 1.68, "Fe": 1.89, "Ta": 3.02, "Si": 3.3, "O": -1.45}, "charges_of_unlike_sites_e": {"O1": -1.64, "O2": -1.3, "O3": -1.54}, "mean_basin_volumes_Å3": {"Sr": 17.3, "Fe": 8.8, "Ta": 8.9, "Si": 2.9, "O": 15.4}}, "ground_state": {"method": "r²SCAN+U", "program": "our DFT code", "energy_above_hull_meV_per_atom": 10, "magnetic_order": "ferrimagnetic", "kind_of_order_is_decided_in_this_method": false}, "notes_on_the_results": {"notes": ["The remaining notes are on the crystal's structure and ground state.", "The magnetic order is undecided, since most of the net moment is that of Fe spins, alone or in chains or layers, on which the other spins' couplings largely cancel, and no order was obtained that differs only in that these alternate.", "A non-collinear magnetic order, of which none was calculated, is likely to be lower."]}, "run_times": {"this_property": ["Our DFT code, r²SCAN+U single point with Bader charges (23 atoms, 200 k-points, spin-polarised): 62 s on 16 vCPUs (AMD EPYC)."]}}